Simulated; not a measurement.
{"material": "VB₂ on H-terminated diamond(111)", "family": "contacts to diamond", "design": {"semiconductor": "diamond", "face": "(111)", "contact": "VB2", "termination": "H"}, "name": "VB₂ on H-terminated diamond(111)", "semiconductor": "diamond", "semiconductor_face": "(111)", "contact": "VB2", "contact_structure": "relaxed from COD 2107290", "contact_space_group": "P6/mmm", "spin": "none, so any magnetic order is left out", "terminating_element": "H", "segregated_element": null, "method": "Periodic cells of alternating semiconductor and contact, each with two interfaces and its own orientation of the contact, which takes the strain. The learned potential PET-MAD chose each cell's endings and arrangement. Our DFT code then relaxed all but the semiconductor's middle in r²SCAN (PAW, 480 eV). A barrier joins r²SCAN's Fermi level to the bulk's HSE06 band edges through the electrostatic potential in that middle, with spin–orbit coupling in the valence edge. It and the interface energy are means of the cell's two interfaces. The interface energy is against the bulk semiconductor and the strained contact, whose strain energy is the learned potential's, at the chemical potentials given, which are in the middle of any range that is left free, and against the pure element for any added atoms. That with no reservoir has each cell at the potentials that favour it least, of those that the two crystals allow. A relaxation has settled once its forces are under 0.12 eV/Å and the next step promises under 0.03 eV, or once they are under 0.35 eV/Å and two steps have gained under 0.03 eV.", "check_against_measurements": {"summary": "This method failed its comparison with measurements on such contacts. Against published hole barriers of 38 contacts on bare or terminated diamond, it was 0.62 eV off (root mean square), and 0.31 eV too high on average. The difference between two contacts or terminations was 0.66 eV off, which ties with the 0.67 eV of predicting none. Compounds and interface energies are unchecked. That comparison came before terminated faces were made to keep their order, and a rerun of most of those cases was no better. The calculated gap is 5.30 eV, against a measured 5.47 (as quoted by Baumann and Nemanich, Journal of Applied Physics 83, 2072, 1998). So these values are this method's, and aren't known to be a real contact's.", "properties": {}}, "notes": ["every interface is clean and at 0 K; the search lets the outer 3 to 4 Å of each crystal mix, which for a reactive metal can take up most or all of the contact, as that may be only 11 Å thick", "the search is short and can miss the lowest arrangement, and the barriers have no image lowering or band bending", "the k-mesh is shifted to leave out the zone's centre, so states at a band's very edge aren't sampled; a negative barrier means that the Fermi level lies in the band, and its size is rough", "VASP supplied the band edges' small steps from the k-mesh to the true extrema, and the spin–orbit shift", "each face has one terminating atom for each of its outer atoms, and the search favoured arrangements that keep that layer on it under the contact"], "caution": "Some of these results are doubtful; see the notes after them.", "electron_barrier_eV": 4.03, "hole_barrier_eV": 1.27, "hse06_band_gap_eV": 5.3, "interface_energy_J_per_m2": 2.33, "interface_energy_with_no_reservoir_J_per_m2": 3.48, "values_are": "means over the cells", "cells_without_a_result": 0, "barrier_standard_error_eV": 0.75, "barrier_standard_error_is": "from these cells' scatter", "chemical_potentials_against_the_elements_eV": {"C": 0.0, "V": -1.16, "B": -0.58}, "cells": [{"contact_face": "(10-10)", "contact_strains_percent": [2.9, -1.1], "area_angstrom2": 27.4, "formula": "C100H10B30V18", "electron_barrier_eV": 3.28, "hole_barrier_eV": 2.02, "interface_energy_J_per_m2": 2.4, "k_mesh": [6, 4, 1], "largest_force_eV_per_angstrom": 0.307, "relaxation_settled": true, "thickest_mixed_layer_angstrom": 0.0, "contact_atoms": 48, "contact_atoms_over_3.6_angstrom_from_the_semiconductors": 42, "structure_from_the_learned_potential": {"lattice_angstrom": [[0.0, 4.361, 0.0], [-6.294, -2.18, 0.0], [-1.494, -0.449, 38.15]], "species": ["V", "V", "V", "B", "B", "B", "B", "B", "B", "V", "V", "V", "H", "H", "H", "H", "H", "C", "C", "C", "C", "C", "C", "C", "C", "C", "C", "C", "C", "C", "C", "C", "C", "C", "C", "C", "C", "C", "C", "C", "C", "C", "C", "C", "C", "C", "C", "C", "C", "C", "C", "C", "C", "C", "C", "C", "C", "C", "C", "C", "C", "C", "C", "C", "C", "C", "C", "C", "C", "C", "C", "C", "C", "C", "C", "C", "C", "C", "C", "C", "C", "C", "C", "C", "C", "C", "C", "C", "C", "C", "C", "C", "C", "C", "C", "C", "C", "C", "C", "C", "C", "C", "C", "C", "C", "C", "C", "C", "C", "C", "C", "C", "C", "C", "C", "C", "C", "H", "H", "H", "H", "H", "V", "V", "V", "B", "B", "B", "B", "B", "B", "V", "V", "V", "B", "B", "B", "B", "B", "B", "V", "V", "V", "B", "B", "B", "B", "B", "B", "V", "V", "V", "B", "B", "B", "B", "B", "B"], "cartesian_positions_angstrom": [[-4.822, 1.145, -16.26], [-2.725, 3.321, -16.26], [-0.626, 1.143, -16.26], [-2.72, 1.141, -15.364], [-4.826, -1.038, -15.364], [-0.626, 3.322, -15.356], [-3.774, 0.053, -14.422], [-1.675, 2.234, -14.408], [-5.874, 2.235, -14.408], [-3.773, 2.231, -13.877], [-1.686, 0.052, -13.863], [-5.861, 0.052, -13.863], [-3.781, 2.18, -11.634], [-5.042, 0.009, -11.626], [-2.51, -0.011, -11.626], [-6.304, -2.176, -11.606], [-1.248, 2.179, -11.603], [-0.001, 0.004, -10.5], [-5.044, 0.004, -10.502], [-3.778, 2.18, -10.503], [-2.513, 0.002, -10.502], [-1.256, 2.183, -10.498], [-3.779, 0.725, -10.036], [-5.036, -1.449, -10.025], [-2.518, 2.908, -10.032], [-1.256, 0.729, -10.022], [-6.296, 0.732, -10.017], [-3.777, 0.732, -8.479], [-0.001, 2.912, -8.471], [-1.261, 0.728, -8.48], [-5.034, -1.448, -8.474], [-2.523, 2.911, -8.481], [-2.516, 1.458, -7.967], [-3.776, -0.722, -7.966], [-5.035, 1.46, -7.962], [-0.004, 1.456, -7.966], [-1.265, 3.637, -7.965], [-5.04, 1.454, -6.418], [-6.298, -0.725, -6.423], [-2.524, 1.458, -6.424], [-1.262, 3.639, -6.425], [-3.783, -0.724, -6.425], [-6.298, -2.177, -5.91], [-3.782, 2.182, -5.91], [-1.264, 2.185, -5.91], [-2.524, 0.002, -5.909], [-5.041, 0.001, -5.907], [-6.29, -2.182, -4.372], [-3.778, 2.182, -4.372], [-1.263, 2.175, -4.368], [-5.038, 0.004, -4.366], [-2.521, -0.001, -4.369], [-5.034, -1.452, -3.853], [-2.52, 2.908, -3.856], [-3.777, 0.729, -3.856], [-0.007, 2.905, -3.854], [-1.258, 0.72, -3.856], [-5.036, -1.454, -2.313], [-2.518, 2.907, -2.313], [-3.777, 0.727, -2.313], [0.0, 2.907, -2.313], [-1.259, 0.727, -2.313], [-3.777, -0.727, -1.799], [-1.259, 3.634, -1.799], [-2.518, 1.454, -1.799], [-5.036, 1.454, -1.799], [0.0, 1.454, -1.799], [-3.777, -0.727, -0.257], [-1.259, 3.634, -0.257], [-2.518, 1.454, -0.257], [-5.036, 1.454, -0.257], [0.0, 1.454, -0.257], [-2.518, 0.0, 0.257], [0.0, 4.361, 0.257], [-1.259, 2.18, 0.257], [-3.777, 2.18, 0.257], [-5.036, 0.0, 0.257], [-2.518, 0.0, 1.799], [0.0, 4.361, 1.799], [-1.259, 2.18, 1.799], [-3.777, 2.18, 1.799], [-5.036, 0.0, 1.799], [-1.259, 0.727, 2.313], [-5.036, -1.454, 2.313], [0.0, 2.907, 2.313], [-2.518, 2.907, 2.313], [-3.777, 0.727, 2.313], [-1.259, 0.725, 3.856], [-5.034, -1.453, 3.855], [0.001, 2.904, 3.855], [-2.524, 2.908, 3.855], [-3.777, 0.731, 3.855], [-2.516, 1.455, 4.365], [0.0, 1.45, 4.367], [-1.26, 3.63, 4.36], [-3.779, -0.721, 4.369], [-5.038, 1.454, 4.367], [-3.776, -0.727, 5.909], [-1.259, 3.635, 5.902], [-2.515, 1.456, 5.906], [-6.295, -0.724, 5.908], [-5.038, 1.451, 5.908], [-2.516, 0.001, 6.417], [-3.778, 2.179, 6.418], [-5.035, -0.002, 6.427], [-1.258, 2.184, 6.424], [-0.001, 4.36, 6.421], [-2.522, 0.004, 7.964], [-3.777, 2.183, 7.965], [-1.263, 2.188, 7.977], [-5.033, 0.004, 7.982], [-6.296, 2.185, 7.98], [-5.031, -1.452, 8.449], [-3.774, 0.733, 8.449], [-1.268, 0.733, 8.444], [-2.525, 2.914, 8.442], [-0.0, 2.91, 8.449], [-3.775, 0.736, 9.555], [-2.529, 2.922, 9.547], [-5.027, -1.452, 9.574], [-1.272, 0.735, 9.568], [0.003, 2.904, 9.58], [-2.11, 0.693, 11.801], [-4.229, 2.874, 11.802], [-0.022, 2.875, 11.816], [-2.123, 2.875, 12.348], [-4.218, 0.694, 12.348], [-0.023, 0.694, 12.364], [-3.169, 1.784, 13.296], [-5.264, -0.396, 13.305], [-1.076, 3.965, 13.305], [-3.171, -0.397, 14.2], [-5.269, 1.783, 14.2], [-1.072, 1.786, 14.201], [-5.268, -0.397, 15.04], [-3.17, 1.784, 15.036], [-1.073, 3.965, 15.04], [-0.024, 0.694, 15.894], [-4.219, 0.694, 15.894], [-2.122, 2.874, 15.894], [-0.023, 2.873, 16.764], [-4.219, 2.873, 16.765], [-2.122, 0.693, 16.765], [-0.023, 0.693, 17.619], [-4.219, 0.694, 17.619], [-2.121, 2.874, 17.619], [-1.072, 3.964, 18.471], [-5.268, -0.396, 18.471], [-3.17, 1.784, 18.471], [-1.072, 1.783, 19.326], [-5.268, 1.783, 19.326], [-3.17, -0.397, 19.325], [-1.072, 3.964, 20.196], [-5.268, -0.397, 20.196], [-3.169, 1.784, 20.196], [-2.12, 2.874, 21.054], [-0.023, 0.694, 21.05], [-4.218, 0.693, 21.05]]}, "structure_relaxed_in_r2scan": {"lattice_angstrom": [[0.0, 4.361, 0.0], [-6.294, -2.18, 0.0], [-1.504, -0.454, 38.329]], "species": ["V", "V", "V", "B", "B", "B", "B", "B", "B", "V", "V", "V", "H", "H", "H", "H", "H", "C", "C", "C", "C", "C", "C", "C", "C", "C", "C", "C", "C", "C", "C", "C", "C", "C", "C", "C", "C", "C", "C", "C", "C", "C", "C", "C", "C", "C", "C", "C", "C", "C", "C", "C", "C", "C", "C", "C", "C", "C", "C", "C", "C", "C", "C", "C", "C", "C", "C", "C", "C", "C", "C", "C", "C", "C", "C", "C", "C", "C", "C", "C", "C", "C", "C", "C", "C", "C", "C", "C", "C", "C", "C", "C", "C", "C", "C", "C", "C", "C", "C", "C", "C", "C", "C", "C", "C", "C", "C", "C", "C", "C", "C", "C", "C", "C", "C", "C", "C", "H", "H", "H", "H", "H", "V", "V", "V", "B", "B", "B", "B", "B", "B", "V", "V", "V", "B", "B", "B", "B", "B", "B", "V", "V", "V", "B", "B", "B", "B", "B", "B", "V", "V", "V", "B", "B", "B", "B", "B", "B"], "cartesian_positions_angstrom": [[-4.813, 1.133, -16.377], [-2.714, 3.314, -16.377], [-0.616, 1.134, -16.377], [-2.714, 1.134, -15.485], [-4.812, -1.047, -15.486], [-0.616, 3.313, -15.484], [-3.764, 0.043, -14.556], [-1.665, 2.223, -14.555], [-5.862, 2.223, -14.555], [-3.764, 2.224, -13.993], [-1.668, 0.042, -13.993], [-5.859, 0.042, -13.993], [-3.773, 2.179, -11.619], [-5.015, -0.01, -11.615], [-2.542, 0.002, -11.618], [-6.289, -2.178, -11.614], [-1.262, 2.189, -11.61], [-0.004, -0.002, -10.508], [-5.04, -0.001, -10.502], [-3.777, 2.182, -10.504], [-2.517, 0.001, -10.505], [-1.26, 2.18, -10.503], [-3.778, 0.728, -10.032], [-5.039, -1.455, -10.026], [-2.518, 2.908, -10.024], [-1.259, 0.725, -10.02], [-6.297, 0.726, -10.019], [-3.778, 0.731, -8.478], [-0.003, 2.908, -8.474], [-1.257, 0.728, -8.478], [-5.042, -1.452, -8.476], [-2.516, 2.912, -8.473], [-2.514, 1.454, -7.966], [-3.781, -0.726, -7.968], [-5.04, 1.455, -7.964], [-0.005, 1.457, -7.963], [-1.257, 3.64, -7.964], [-5.04, 1.452, -6.42], [-6.301, -0.731, -6.423], [-2.523, 1.453, -6.42], [-1.261, 3.636, -6.425], [-3.783, -0.729, -6.421], [-6.298, -2.181, -5.909], [-3.782, 2.178, -5.9], [-1.262, 2.184, -5.91], [-2.52, -0.004, -5.906], [-5.045, -0.003, -5.904], [-6.293, -2.183, -4.372], [-3.78, 2.178, -4.361], [-1.257, 2.184, -4.368], [-5.037, -0.005, -4.363], [-2.519, -0.002, -4.362], [-5.039, -1.459, -3.852], [-2.519, 2.903, -3.854], [-3.78, 0.724, -3.853], [0.002, 2.909, -3.853], [-1.255, 0.728, -3.858], [-5.036, -1.454, -2.313], [-2.518, 2.907, -2.313], [-3.777, 0.727, -2.313], [0.0, 2.907, -2.313], [-1.259, 0.727, -2.313], [-3.777, -0.727, -1.799], [-1.259, 3.634, -1.799], [-2.518, 1.454, -1.799], [-5.036, 1.454, -1.799], [0.0, 1.454, -1.799], [-3.777, -0.727, -0.257], [-1.259, 3.634, -0.257], [-2.518, 1.454, -0.257], [-5.036, 1.454, -0.257], [0.0, 1.454, -0.257], [-2.518, 0.0, 0.257], [0.0, 4.361, 0.257], [-1.259, 2.18, 0.257], [-3.777, 2.18, 0.257], [-5.036, 0.0, 0.257], [-2.518, 0.0, 1.799], [0.0, 4.361, 1.799], [-1.259, 2.18, 1.799], [-3.777, 2.18, 1.799], [-5.036, 0.0, 1.799], [-1.259, 0.727, 2.313], [-5.036, -1.454, 2.313], [0.0, 2.907, 2.313], [-2.518, 2.907, 2.313], [-3.777, 0.727, 2.313], [-1.258, 0.732, 3.853], [-5.035, -1.45, 3.853], [0.0, 2.916, 3.855], [-2.511, 2.914, 3.852], [-3.776, 0.73, 3.853], [-2.517, 1.459, 4.363], [0.002, 1.459, 4.363], [-1.256, 3.642, 4.372], [-3.774, -0.725, 4.361], [-5.033, 1.458, 4.368], [-3.779, -0.725, 5.902], [-1.261, 3.636, 5.912], [-2.521, 1.455, 5.904], [-6.296, -0.726, 5.904], [-5.035, 1.458, 5.907], [-2.521, 0.001, 6.419], [-3.778, 2.184, 6.419], [-5.039, 0.003, 6.414], [-1.259, 2.18, 6.416], [-0.001, 4.363, 6.418], [-2.521, 0.007, 7.965], [-3.773, 2.187, 7.965], [-1.261, 2.186, 7.966], [-5.035, 0.008, 7.965], [-6.294, 2.186, 7.972], [-5.032, -1.446, 8.446], [-3.777, 0.733, 8.45], [-1.262, 0.732, 8.448], [-2.518, 2.915, 8.45], [-0.001, 2.912, 8.448], [-3.782, 0.732, 9.557], [-2.515, 2.91, 9.556], [-5.059, -1.446, 9.56], [-1.234, 0.721, 9.561], [-0.001, 2.907, 9.562], [-2.117, 0.684, 11.846], [-4.222, 2.864, 11.846], [-0.022, 2.863, 11.847], [-2.121, 2.864, 12.405], [-4.218, 0.682, 12.406], [-0.022, 0.682, 12.408], [-3.169, 1.773, 13.334], [-5.267, -0.408, 13.336], [-1.071, 3.952, 13.336], [-3.169, -0.409, 14.226], [-5.267, 1.772, 14.226], [-1.072, 1.772, 14.226], [-5.267, -0.409, 15.081], [-3.169, 1.772, 15.08], [-1.071, 3.952, 15.08], [-0.022, 0.681, 15.934], [-4.218, 0.681, 15.934], [-2.12, 2.861, 15.934], [-0.022, 2.861, 16.815], [-4.218, 2.861, 16.815], [-2.12, 0.681, 16.815], [-0.022, 0.68, 17.658], [-4.218, 0.68, 17.658], [-2.12, 2.861, 17.658], [-1.071, 3.951, 18.517], [-5.267, -0.41, 18.517], [-3.169, 1.77, 18.517], [-1.071, 1.77, 19.36], [-5.267, 1.77, 19.36], [-3.169, -0.41, 19.36], [-1.071, 3.95, 20.242], [-5.267, -0.41, 20.242], [-3.169, 1.77, 20.242], [-2.12, 2.86, 21.097], [-0.022, 0.68, 21.096], [-4.218, 0.68, 21.097]]}}, {"contact_face": "(0001)", "contact_strains_percent": [-2.6, -2.6], "area_angstrom2": 22.0, "formula": "C88H8B30V12", "electron_barrier_eV": 4.78, "hole_barrier_eV": 0.52, "interface_energy_J_per_m2": 2.27, "k_mesh": [6, 6, 1], "largest_force_eV_per_angstrom": 0.242, "relaxation_settled": true, "thickest_mixed_layer_angstrom": 0.0, "contact_atoms": 42, "contact_atoms_over_3.6_angstrom_from_the_semiconductors": 42, "structure_from_the_learned_potential": {"lattice_angstrom": [[5.035, 0.0, 0.0], [-2.518, 4.361, 0.0], [-0.471, -0.698, 40.915]], "species": ["B", "B", "B", "B", "B", "B", "V", "V", "V", "B", "B", "B", "B", "B", "B", "H", "H", "H", "H", "C", "C", "C", "C", "C", "C", "C", "C", "C", "C", "C", "C", "C", "C", "C", "C", "C", "C", "C", "C", "C", "C", "C", "C", "C", "C", "C", "C", "C", "C", "C", "C", "C", "C", "C", "C", "C", "C", "C", "C", "C", "C", "C", "C", "C", "C", "C", "C", "C", "C", "C", "C", "C", "C", "C", "C", "C", "C", "C", "C", "C", "C", "C", "C", "C", "C", "C", "C", "C", "C", "C", "C", "C", "C", "C", "C", "C", "C", "C", "C", "C", "C", "C", "C", "C", "C", "C", "C", "H", "H", "H", "H", "B", "B", "B", "B", "B", "B", "V", "V", "V", "B", "B", "B", "B", "B", "B", "V", "V", "V", "B", "B", "B", "B", "B", "B", "V", "V", "V"], "cartesian_positions_angstrom": [[0.011, 1.471, -17.419], [2.529, 2.925, -17.419], [2.529, 0.018, -17.419], [0.85, 2.925, -17.419], [0.85, 0.018, -17.419], [3.368, 1.472, -17.419], [1.689, 1.47, -15.916], [-0.829, 2.925, -15.916], [4.206, 0.018, -15.915], [2.529, 2.924, -14.341], [0.85, 0.018, -14.341], [3.367, 1.471, -14.341], [0.011, 1.471, -14.34], [2.529, 0.017, -14.342], [0.849, 2.926, -14.341], [3.787, 2.19, -11.603], [1.263, 2.186, -11.606], [0.004, 4.366, -11.605], [2.523, 4.369, -11.604], [1.264, 2.187, -10.508], [3.782, 2.188, -10.506], [0.006, 4.368, -10.508], [2.521, 4.367, -10.506], [0.006, 2.915, -10.023], [2.522, 2.914, -10.02], [1.263, 0.733, -10.024], [3.781, 0.734, -10.02], [2.518, 2.905, -8.474], [3.776, 0.726, -8.474], [-0.001, 2.906, -8.476], [1.257, 0.728, -8.477], [2.517, 1.451, -7.958], [1.258, 3.633, -7.96], [-0.002, 1.454, -7.959], [-1.259, 3.635, -7.96], [2.524, 1.454, -6.418], [1.266, 3.632, -6.42], [0.005, 1.451, -6.418], [-1.253, 3.632, -6.419], [1.265, 2.179, -5.907], [2.525, -0.001, -5.907], [3.783, 2.179, -5.902], [2.524, 4.358, -5.903], [1.259, 2.174, -4.367], [2.52, -0.006, -4.366], [-0.001, -0.006, -4.363], [3.778, 2.173, -4.363], [1.261, 0.72, -3.852], [0.001, 2.902, -3.852], [3.777, 0.721, -3.851], [2.519, 2.9, -3.851], [1.259, 0.727, -2.313], [0.0, 2.907, -2.313], [3.777, 0.727, -2.313], [2.518, 2.907, -2.313], [2.518, 1.454, -1.799], [1.259, 3.634, -1.799], [0.0, 1.454, -1.799], [-1.259, 3.634, -1.799], [2.518, 1.454, -0.257], [1.259, 3.634, -0.257], [0.0, 1.454, -0.257], [-1.259, 3.634, -0.257], [-1.259, 2.18, 0.257], [-2.518, 4.361, 0.257], [1.259, 2.18, 0.257], [0.0, 4.361, 0.257], [-1.259, 2.18, 1.799], [-2.518, 4.361, 1.799], [1.259, 2.18, 1.799], [0.0, 4.361, 1.799], [0.0, 2.907, 2.313], [1.259, 0.727, 2.313], [2.518, 2.907, 2.313], [3.777, 0.727, 2.313], [0.002, 2.909, 3.85], [1.259, 0.73, 3.85], [2.515, 2.909, 3.852], [3.775, 0.727, 3.855], [-0.0, 1.456, 4.359], [1.256, 3.635, 4.363], [-1.257, 3.635, 4.363], [2.518, 1.454, 4.365], [-0.003, 1.448, 5.9], [2.514, 1.448, 5.903], [-1.261, 3.629, 5.903], [1.256, 3.631, 5.902], [1.256, 2.177, 6.416], [-1.263, 2.176, 6.416], [2.514, -0.004, 6.416], [-0.002, -0.004, 6.418], [1.26, 2.179, 7.958], [0.001, 4.358, 7.956], [-1.259, 2.181, 7.959], [5.032, -0.0, 7.957], [2.519, 2.908, 8.474], [1.258, 0.722, 8.474], [0.0, 2.905, 8.475], [3.775, 0.727, 8.472], [2.518, 2.909, 10.019], [1.258, 0.728, 10.018], [0.0, 2.907, 10.022], [3.778, 0.728, 10.018], [-0.002, 1.453, 10.502], [-1.259, 3.635, 10.506], [2.519, 1.454, 10.501], [1.26, 3.637, 10.504], [-0.006, 1.457, 11.599], [-1.259, 3.632, 11.604], [2.525, 1.455, 11.599], [1.26, 3.639, 11.604], [0.377, 2.225, 14.34], [-2.142, 3.678, 14.34], [2.055, 2.224, 14.34], [-0.462, 3.677, 14.341], [-0.463, 0.769, 14.341], [2.895, 0.77, 14.341], [-1.301, 2.225, 15.919], [1.216, 0.771, 15.919], [1.216, 3.678, 15.922], [-2.14, 3.679, 17.422], [2.896, 0.772, 17.422], [0.378, 2.226, 17.422], [-0.461, 0.772, 17.422], [2.056, 2.225, 17.422], [-0.462, 3.679, 17.422], [1.217, 0.772, 18.949], [-1.3, 2.226, 18.949], [1.217, 3.679, 18.949], [-0.46, 0.773, 20.458], [2.057, 2.227, 20.458], [-0.46, 3.68, 20.458], [-2.139, 3.68, 20.458], [2.897, 0.773, 20.458], [0.379, 2.227, 20.458], [1.218, 0.773, 21.969], [-1.3, 2.227, 21.969], [1.218, 3.68, 21.969]]}, "structure_relaxed_in_r2scan": {"lattice_angstrom": [[5.035, 0.0, 0.0], [-2.518, 4.361, 0.0], [-0.471, -0.699, 40.977]], "species": ["B", "B", "B", "B", "B", "B", "V", "V", "V", "B", "B", "B", "B", "B", "B", "H", "H", "H", "H", "C", "C", "C", "C", "C", "C", "C", "C", "C", "C", "C", "C", "C", "C", "C", "C", "C", "C", "C", "C", "C", "C", "C", "C", "C", "C", "C", "C", "C", "C", "C", "C", "C", "C", "C", "C", "C", "C", "C", "C", "C", "C", "C", "C", "C", "C", "C", "C", "C", "C", "C", "C", "C", "C", "C", "C", "C", "C", "C", "C", "C", "C", "C", "C", "C", "C", "C", "C", "C", "C", "C", "C", "C", "C", "C", "C", "C", "C", "C", "C", "C", "C", "C", "C", "C", "C", "C", "C", "H", "H", "H", "H", "B", "B", "B", "B", "B", "B", "V", "V", "V", "B", "B", "B", "B", "B", "B", "V", "V", "V", "B", "B", "B", "B", "B", "B", "V", "V", "V"], "cartesian_positions_angstrom": [[0.01, 1.471, -17.421], [2.528, 2.924, -17.422], [2.528, 0.017, -17.421], [0.849, 2.924, -17.422], [0.849, 0.017, -17.422], [3.367, 1.471, -17.422], [1.689, 1.471, -15.941], [-0.829, 2.924, -15.941], [4.206, 0.017, -15.941], [2.528, 2.924, -14.379], [0.85, 0.017, -14.379], [3.367, 1.471, -14.379], [0.01, 1.47, -14.379], [2.528, 0.017, -14.38], [0.85, 2.924, -14.379], [3.77, 2.18, -11.615], [1.25, 2.177, -11.613], [-0.009, 4.359, -11.609], [2.507, 4.36, -11.612], [1.244, 2.18, -10.514], [3.761, 2.183, -10.517], [-0.015, 4.364, -10.511], [2.502, 4.362, -10.513], [-0.01, 2.906, -10.024], [2.507, 2.906, -10.023], [1.248, 0.725, -10.019], [3.767, 0.728, -10.021], [2.51, 2.907, -8.479], [3.768, 0.726, -8.476], [-0.009, 2.907, -8.479], [1.249, 0.727, -8.474], [2.513, 1.452, -7.96], [1.256, 3.629, -7.96], [-0.004, 1.452, -7.96], [-1.262, 3.63, -7.964], [2.513, 1.451, -6.424], [1.254, 3.632, -6.422], [-0.004, 1.45, -6.423], [-1.264, 3.635, -6.427], [1.258, 2.175, -5.907], [2.517, -0.004, -5.907], [3.776, 2.179, -5.913], [2.518, 4.355, -5.905], [1.259, 2.178, -4.367], [2.518, -0.001, -4.367], [-0.0, -0.001, -4.365], [3.777, 2.182, -4.372], [1.261, 0.724, -3.853], [0.002, 2.904, -3.854], [3.778, 0.728, -3.855], [2.519, 2.904, -3.854], [1.259, 0.727, -2.313], [0.0, 2.907, -2.313], [3.777, 0.727, -2.313], [2.518, 2.907, -2.313], [2.518, 1.454, -1.799], [1.259, 3.634, -1.799], [0.0, 1.454, -1.799], [-1.259, 3.634, -1.799], [2.518, 1.454, -0.257], [1.259, 3.634, -0.257], [0.0, 1.454, -0.257], [-1.259, 3.634, -0.257], [-1.259, 2.18, 0.257], [-2.518, 4.361, 0.257], [1.259, 2.18, 0.257], [0.0, 4.361, 0.257], [-1.259, 2.18, 1.799], [-2.518, 4.361, 1.799], [1.259, 2.18, 1.799], [0.0, 4.361, 1.799], [0.0, 2.907, 2.313], [1.259, 0.727, 2.313], [2.518, 2.907, 2.313], [3.777, 0.727, 2.313], [-0.005, 2.911, 3.854], [1.258, 0.728, 3.853], [2.517, 2.909, 3.853], [3.776, 0.726, 3.854], [0.001, 1.454, 4.368], [1.258, 3.632, 4.373], [-1.26, 3.636, 4.372], [2.518, 1.454, 4.37], [0.0, 1.461, 5.908], [2.517, 1.458, 5.91], [-1.262, 3.638, 5.908], [1.26, 3.638, 5.912], [1.263, 2.182, 6.426], [-1.255, 2.183, 6.426], [2.518, 0.001, 6.425], [0.005, 0.005, 6.425], [1.263, 2.186, 7.961], [0.002, 4.369, 7.96], [-1.259, 2.187, 7.966], [5.04, 0.001, 7.964], [2.523, 2.907, 8.488], [1.268, 0.731, 8.482], [0.01, 2.912, 8.477], [3.785, 0.728, 8.481], [2.522, 2.91, 10.03], [1.263, 0.731, 10.025], [0.006, 2.908, 10.023], [3.784, 0.73, 10.024], [0.012, 1.454, 10.519], [-1.247, 3.635, 10.512], [2.528, 1.452, 10.52], [1.268, 3.634, 10.52], [0.011, 1.462, 11.617], [-1.252, 3.638, 11.609], [2.521, 1.458, 11.618], [1.262, 3.634, 11.619], [0.378, 2.226, 14.374], [-2.14, 3.679, 14.374], [2.056, 2.226, 14.374], [-0.461, 3.679, 14.374], [-0.462, 0.771, 14.374], [2.896, 0.772, 14.374], [-1.301, 2.225, 15.934], [1.217, 0.772, 15.934], [1.217, 3.679, 15.936], [-2.14, 3.679, 17.414], [2.896, 0.772, 17.414], [0.378, 2.225, 17.414], [-0.461, 0.772, 17.414], [2.056, 2.226, 17.414], [-0.461, 3.679, 17.414], [1.217, 0.772, 18.956], [-1.3, 2.226, 18.956], [1.217, 3.679, 18.956], [-0.462, 0.771, 20.484], [2.056, 2.225, 20.484], [-0.462, 3.679, 20.484], [-2.139, 3.68, 20.484], [2.896, 0.772, 20.484], [0.378, 2.226, 20.484], [1.217, 0.772, 22.013], [-1.3, 2.226, 22.013], [1.217, 3.679, 22.013]]}}], "notes_on_the_results": {"notes": ["at hole barriers under 0.59 eV the Fermi level is inside r²SCAN's own valence band, whose holes may hold the barrier up", "the search could add or remove atoms at the chemical potentials given, as if from a reservoir, and the interface energy includes what that gained; had the two crystals been their only source, with pure elements left over, the same cells would give 3.48 J/m², or less if those elements reacted in turn"]}, "run_times": ["structure search with the learned potential PET-MAD, 2 runs (138 to 158 atoms): 945 to 1,340 s each on 16 vCPUs (AMD EPYC).", "r²SCAN relaxation in our DFT code, 2 runs (138 to 158 atoms): 147 to 188 s each on 16 vCPUs (AMD EPYC).", "r²SCAN single point in our DFT code, 2 runs (138 to 158 atoms): 264 to 394 s each on 16 vCPUs (AMD EPYC)."]}